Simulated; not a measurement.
{"formula": "HoRe2", "space_group": "P6_3/mmc", "property": "electric field gradients and quadrupole couplings", "method": {"name": "r²SCAN", "program": "our DFT code", "known_error": "In our tests on 74 crystals, 83 quadrupole couplings of various elements lay typically 10% from the measured ones, and within 25% four times in five, though small ones can be far off."}, "notes": ["The gradients are for atoms at rest. Vzz is the tensor's principal value of largest size. A coupling is the size of eQVzz/h, for the isotope's tabulated quadrupole moment Q (Stone, IAEA, INDC(NDS)-0833, 2021). A site's number counts its element's sites in the structure's order. The gradients are calculated with harder PAW data than usual, which can change the gradients at elements other than Re by about a tenth.", "Spin–orbit coupling is left out, which can move the gradients at and beside Re. In our tests it moved some heavy elements' by next to nothing, and Bi's in Bi₂Se₃ by over half.", "In our tests on five metals of lanthanides with 4f in the core, each relaxed in both codes, our DFT code's and VASP's gradients at atoms other than the lanthanide and Pt differed by up to a quarter, and small ones and their asymmetries by more.", "Any hyperfine field from the 4f moments of Ho is left out.", "The remaining notes are on the crystal's structure and ground state.", "Ho is calculated as trivalent, with its 4f electrons held in the core, so their moment and levels are left out. Its PAW file is pslibrary's, regenerated with an added f projector that was set by agreement with VASP.", "The ground state's values with spin–orbit coupling are our DFT code's without it, plus the changes that VASP finds in r²SCAN, since our DFT code can't add it with our PAW files that hold 4f electrons in the core."], "values": {"sites": {"Ho": {"Vzz_1e21_V_per_m2": null}, "Re1": {"Vzz_1e21_V_per_m2": -30.3, "asymmetry": 0.0, "Vzz_axis": "along c", "isotope": "187Re", "quadrupole_coupling_size_MHz": 1420, "highest_NQR_line_MHz": 426}, "Re2": {"Vzz_1e21_V_per_m2": -18.9, "asymmetry": 0.48, "Vzz_axis": "at right angles to c", "isotope": "187Re", "quadrupole_coupling_size_MHz": 888, "highest_NQR_line_MHz": 256}}}, "structure": {"cell": {"a": 5.382, "c": 8.773}, "sites": [["Ho", "4f", "1/3", "2/3", 0.0617], ["Re", "2a", 0, 0, 0], ["Re", "6h", 0.8291, 0.6582, 0.25]], "relaxed_in": "r²SCAN", "starting_structure": "a calculated one from the Materials Project"}, "ground_state": {"method": "r²SCAN", "program": "our DFT code", "energy_above_hull_meV_per_atom": 0, "magnetic_order_without_4f_moments": "none"}, "notes_on_the_results": {"notes": ["In 10²¹ V/m², Vzz comes out as +1.22 (asymmetry 0.00) at Ho. That isn't given as a value, since the 4f electrons are frozen as a round shell, which leaves out their own gradient.", "By Löwdin's projections, Re1's d orbitals hold 5.96 electrons, and dxy + dx²−y² − (dxz + dyz)/2 − dz² is +0.10, with z along the axis of Vzz; Re2's d orbitals hold 5.95 electrons, and dxy + dx²−y² − (dxz + dyz)/2 − dz² is +0.15, with z along the axis of Vzz. These counts move charge from anions to cations, so they compare only between sites with like neighbours, and to about 0.03 electron. A positive imbalance makes Vzz more positive, but uneven p orbitals, which aren't counted, often outweigh it."]}, "run_times": {"this_property": ["Our DFT code, r²SCAN single point with electric field gradients (12 atoms, 1,152 k-points, 800 eV cutoff): 37 s on 16 vCPUs (AMD EPYC).", "Our DFT code, r²SCAN single point with electric field gradients (12 atoms, 486 k-points, 800 eV cutoff): 64 s on 4 vCPUs (AMD EPYC).", "Our DFT code, r²SCAN single point (12 atoms, 486 k-points): 27 s on 4 vCPUs (AMD EPYC).", "Together these used 16 vCPU-minutes."]}}